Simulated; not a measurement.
{"material": "amorphous Ta₇₉Si₂₁ oxide", "family": "amorphous high-κ oxides", "design": {"base": "Ta", "second": "Si", "second_percent": 21, "third": null, "third_percent": 0, "fourth": null, "fourth_percent": 0, "nitrogen": 0}, "nominal_atomic_percent": {"O": 70.54, "Si": 6.19, "Ta": 23.27}, "method": "One cell of this glass, which learned potentials quenched from the melt and DFT then relaxed. One cell's values scatter about the glass's. Springs kept the hot anions from pairing. So fast a quench leaves more disorder than a real glass has, and the composition may really crystallise or unmix. VASP then calculated the cells in r²SCAN+rVV10 at one k-point, without spin. A cell counts as relaxed if no force is over 0.15 eV/Å. A learned potential proposes how the ions follow a strain or a field, and directions in which it slides are pinned. That can leave one cell's modulus a fifth too high. The moduli are Voigt's averages, an upper bound. Neighbours are counted within 1.32 times the cation's usual distance to its three nearest anions, and their means are over the cations. The mean bond length averages each kind of bond's median. The formation energy is from the elements' crystals and molecules, whose runs had their own cutoff and k-meshes, with no correction. The electrons' responses are plain r²SCAN's. The spectrum is of independent electrons on a finer mesh, with the empty bands raised by HSE06's shift. Tauc's line is fitted where α is 30,000 to 200,000 per cm, and no gap is given where it ends well below the cells' lowest transitions. The index is at 633 nm, from ε∞ in a finite field, with that spectrum's dispersion.", "check_against_measurements": {"summary": "Against measurements on dense films and bulk glasses of oxides and oxynitrides, this method's mean error, and its root-mean-square error in a change, were: density 1% low and 5% (45 cases); Young's modulus 18% low and 21% (29 cases); index 1% high and 3% (34 cases); dielectric constant κ 3% low and 37% (76 cases); Tauc gap 13% low and 23% (31 cases, and 1 with no value). Over amorphous materials of all sorts, they were 1% high and 2% for 50 bond lengths, and 1% high and 13% for 53 coordination numbers. No formation energy or thermal conductivity was compared.", "properties": {"density": {"bar": "met", "least_change_taken_as_resolved": "12%"}, "Young's modulus": {"bar": "missed, with an error in a change of 21% (23% among films), against a bar of 11% and 64% for predicting no change", "least_change_taken_as_resolved": "26%"}, "refractive index": {"bar": "missed, with an error in a change of 4.1% among films, against a bar of 3.5% and 19% for predicting no change", "least_change_taken_as_resolved": "7%"}, "dielectric constant κ": {"bar": "missed, with an error in a change of 37% (45% among films), against a bar of 15% and 90% for predicting no change", "least_change_taken_as_resolved": "57%"}, "Tauc gap": {"bar": "missed, with an error in a change of 23%, against a bar of 9% and 39% for predicting no change", "least_change_taken_as_resolved": "26%"}, "mean bond length": {"bar": "missed, with an error in a change of 2.7% among films, against a bar of 2% and 22% for predicting no change", "least_change_taken_as_resolved": "4%"}, "mean coordination number": {"bar": "missed, with an error in a change of 13% (15% among films), against a bar of 10% and 69% for predicting no change", "least_change_taken_as_resolved": "17%"}}}, "atoms_in_the_cell": {"O": 72, "Si": 6, "Ta": 24}, "density_g_per_cm3": 6.518, "youngs_modulus_gpa": 90.16, "mean_coordination": 5.233, "mean_bond_length_angstrom": 1.892, "formation_energy_ev_per_atom": -3.003, "bulk_modulus_gpa": 63.95, "shear_modulus_gpa": 35.636, "failures": [], "structure_from_the_learned_potential": {"cubic_cell_side_angstrom": 11.323, "positions_angstrom": {"O": [[11.147, 3.561, 3.994], [8.034, 6.003, 3.154], [2.958, 3.278, 8.542], [1.932, 3.184, 5.699], [9.656, 0.634, 10.501], [6.56, 3.184, 4.731], [5.859, 7.895, 2.057], [6.76, 10.166, 0.389], [4.709, 9.457, 9.422], [5.059, 0.408, 1.976], [8.842, 5.567, 0.547], [8.208, 7.895, 0.963], [7.416, 1.139, 6.401], [5.327, 0.6, 4.824], [2.342, 7.728, 0.683], [1.335, 5.358, 8.067], [8.858, 2.055, 8.399], [6.821, 6.051, 5.925], [3.343, 5.027, 4.584], [4.325, 2.69, 3.776], [5.891, 7.881, 7.705], [10.683, 6.201, 4.124], [2.594, 0.919, 0.631], [1.971, 9.59, 4.35], [11.104, 7.932, 7.784], [9.145, 5.933, 7.217], [4.76, 2.619, 6.477], [7.851, 3.446, 10.754], [5.898, 2.521, 9.012], [5.684, 5.248, 3.032], [10.471, 10.927, 7.881], [1.767, 5.306, 10.657], [9.109, 10.423, 5.458], [8.926, 4.366, 5.005], [3.616, 5.504, 7.267], [9.62, 9.157, 10.508], [2.653, 0.779, 3.654], [9.205, 2.52, 1.585], [0.636, 1.052, 5.314], [8.564, 8.527, 7.247], [0.345, 2.23, 7.629], [10.978, 1.086, 2.685], [11.301, 4.89, 6.231], [6.267, 5.59, 0.206], [7.564, 11.062, 9.316], [8.968, 11.13, 1.471], [4.051, 9.424, 0.911], [4.187, 9.632, 3.37], [3.523, 0.799, 9.611], [2.138, 2.967, 2.589], [8.432, 1.06, 3.698], [3.763, 9.726, 6.433], [10.982, 8.591, 5.229], [2.702, 0.95, 6.903], [1.416, 10.171, 1.769], [4.392, 3.221, 1.356], [3.324, 7.134, 9.536], [1.57, 6.803, 5.488], [4.424, 4.518, 10.13], [6.754, 5.231, 8.573], [1.134, 7.548, 2.975], [10.374, 5.91, 9.702], [10.555, 3.073, 10.152], [2.098, 10.045, 10.27], [2.747, 5.553, 1.977], [11.212, 4.592, 1.167], [6.929, 10.131, 3.387], [8.09, 7.208, 9.513], [11.111, 7.254, 0.518], [5.393, 0.274, 7.866], [0.888, 0.938, 9.922], [6.555, 9.93, 6.158]], "Si": [[1.398, 1.854, 6.499], [9.352, 1.084, 2.375], [2.247, 0.354, 10.472], [10.465, 4.772, 4.838], [0.433, 7.397, 4.454], [5.276, 2.227, 5.012]], "Ta": [[3.017, 5.28, 9.155], [7.492, 11.169, 4.939], [2.428, 8.913, 2.324], [0.882, 2.048, 3.684], [10.862, 6.113, 7.927], [2.199, 5.119, 6.108], [3.4, 8.753, 10.549], [5.79, 9.878, 1.932], [10.107, 9.423, 6.774], [3.646, 1.628, 2.008], [1.157, 5.985, 0.929], [3.959, 4.474, 2.874], [9.632, 3.784, 0.264], [7.078, 6.544, 1.625], [7.515, 6.896, 7.737], [5.275, 9.674, 7.507], [3.381, 10.629, 4.742], [7.194, 1.24, 8.254], [10.615, 1.406, 9.007], [8.552, 10.575, 10.994], [4.022, 1.859, 8.108], [7.202, 4.957, 4.536], [9.445, 7.237, 10.927], [6.32, 4.317, 10.07]]}}, "structure_relaxed_by_dft": {"cubic_cell_side_angstrom": 11.3, "positions_angstrom": {"O": [[11.164, 3.598, 3.937], [8.011, 6.109, 3.201], [3.012, 3.294, 8.469], [1.9, 3.171, 5.701], [9.4, 0.703, 10.434], [6.585, 3.156, 4.648], [5.843, 7.919, 2.065], [6.684, 10.204, 0.396], [4.733, 9.495, 9.447], [5.128, 0.479, 2.01], [8.788, 5.615, 0.639], [8.15, 7.964, 0.903], [7.375, 1.186, 6.367], [5.314, 0.597, 4.815], [2.365, 7.748, 0.729], [1.317, 5.255, 8.09], [8.883, 2.034, 8.292], [6.781, 6.006, 5.921], [3.342, 4.992, 4.589], [4.311, 2.691, 3.749], [5.862, 7.847, 7.72], [10.68, 6.219, 4.129], [2.765, 0.879, 0.501], [1.999, 9.626, 4.382], [10.978, 7.748, 7.846], [9.058, 5.728, 7.303], [4.773, 2.678, 6.421], [7.87, 3.522, 10.651], [5.846, 2.48, 9.017], [5.699, 5.24, 3.006], [10.445, 10.814, 7.942], [1.741, 5.387, 10.654], [9.132, 10.411, 5.51], [8.923, 4.364, 4.954], [3.595, 5.565, 7.286], [9.596, 9.148, 10.418], [2.64, 0.818, 3.593], [9.191, 2.554, 1.495], [0.572, 1.061, 5.235], [8.523, 8.385, 7.15], [0.526, 1.989, 7.707], [10.964, 1.123, 2.596], [11.266, 4.867, 6.231], [6.233, 5.602, 0.214], [7.498, 10.944, 9.194], [8.973, 11.105, 1.436], [4.042, 9.457, 0.954], [4.173, 9.74, 3.397], [3.219, 0.737, 9.307], [2.159, 2.997, 2.51], [8.447, 1.07, 3.661], [3.819, 9.674, 6.44], [11.024, 8.59, 5.281], [2.807, 0.885, 6.584], [1.445, 10.244, 1.763], [4.445, 3.236, 1.341], [3.431, 7.087, 9.571], [1.597, 6.786, 5.487], [4.335, 4.431, 10.211], [6.574, 5.228, 8.579], [1.146, 7.592, 2.985], [10.269, 5.715, 9.817], [10.575, 3.049, 10.083], [2.079, 9.924, 10.247], [2.747, 5.576, 1.996], [11.187, 4.633, 1.155], [6.96, 10.092, 3.42], [8.076, 7.146, 9.476], [11.079, 7.305, 0.506], [5.375, 0.315, 7.815], [0.686, 0.761, 10.177], [6.598, 9.944, 6.19]], "Si": [[1.424, 1.779, 6.41], [9.336, 1.119, 2.307], [2.166, 0.26, 10.422], [10.462, 4.77, 4.811], [0.466, 7.401, 4.466], [5.288, 2.232, 4.964]], "Ta": [[3.006, 5.254, 9.169], [7.529, 11.158, 4.94], [2.452, 8.996, 2.372], [0.897, 2.06, 3.608], [10.774, 5.928, 8.009], [2.202, 5.105, 6.124], [3.445, 8.712, 10.567], [5.761, 9.901, 1.994], [10.084, 9.336, 6.806], [3.671, 1.638, 1.961], [1.152, 6.061, 0.965], [3.954, 4.473, 2.861], [9.643, 3.857, 0.194], [7.07, 6.567, 1.628], [7.456, 6.809, 7.703], [5.315, 9.655, 7.535], [3.36, 10.729, 4.853], [7.201, 1.23, 8.233], [10.583, 1.355, 9.041], [8.466, 10.51, 10.967], [4.059, 1.85, 8.021], [7.19, 4.954, 4.499], [9.402, 7.244, 10.895], [6.236, 4.297, 10.094]]}}, "run_times": ["melt and quench on the learned potential PET-MAD-S 1.6, 4 runs (102 atoms): 7,183 to 7,709 s each on 4 vCPUs (AMD EPYC).", "r²SCAN+rVV10 relaxation in VASP, 6 runs (98 to 102 atoms): 390 to 1,342 s each on 16 vCPUs (AMD EPYC, Intel Xeon).", "r²SCAN response to a field in VASP, 4 runs (98 to 102 atoms): 1,341 to 3,204 s each on 16 vCPUs (AMD EPYC, Intel Xeon).", "r²SCAN+rVV10 force constants in VASP, 4 runs (98 to 102 atoms): 645 to 960 s each on 16 vCPUs (AMD EPYC, Intel Xeon).", "r²SCAN+rVV10 elastic constants in VASP, 6 runs (98 to 102 atoms): 778 to 1,539 s each on 16 vCPUs (AMD EPYC, Intel Xeon).", "HSE06 levels in VASP, 4 runs (98 to 102 atoms): 265 to 400 s each on 16 vCPUs (AMD EPYC).", "r²SCAN optical spectrum in VASP, 4 runs (98 to 102 atoms): 637 to 930 s each on 16 vCPUs (AMD EPYC, Intel Xeon).", "melt and quench on the learned potential PET-MAD-S 1.6 (with VASP's single points, to correct its pressure), 2 runs (98 to 102 atoms): 5,608 to 13,471 s each on 4 vCPUs (AMD EPYC).", "r²SCAN response to a field in VASP (again, by damped steps, as the Born charges had missed their sum rule) (98 atoms): 3,726 s on 16 vCPUs (AMD EPYC)."]}